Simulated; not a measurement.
{"property": "binding energies and charge levels of a defect pair", "host": "4H-SiC", "formula": "SiC", "space_group": "P6_3mc", "defect": "N on a site of C next to S on a site of C", "symbol": "N_C–S_C", "method": "The defects' values and the gaps are calculated by DFT, and not measured. The main ones are the hybrid HSE06's, with r²SCAN's beside them where those were obtained. The program is the DFT code, a plane-wave PAW code, at 420 eV, with one mean-value k-point in each supercell. In every functional the cell is held at r²SCAN's lattice, and the host's sites and the distances between them are r²SCAN's. At each charge r²SCAN relaxed many starts in the small cell (sites, bonds made or broken, spins and random moves), and the best of those in the main cell. HSE06 then relaxed the best few at the charges that might be stable, with further starts where a carrier might settle on one atom. In the main cell the lowest states' energies add r²SCAN's change from that k-point to a 2×2×2 mesh. Charged cells have Kumagai and Oba's correction (Phys. Rev. B 89, 195205), by our own code, with the static permittivity. Band edges are the perfect crystal's in the same functional, a hybrid's from a coarse mesh plus r²SCAN's change to a fine one, and they aren't shifted to the measured gap. As a check of the size, r²SCAN's lowest structures were relaxed again in the large cell. There is no spin–orbit coupling, dispersion term or vibrational energy. Each run's spin is collinear and fixed. Open shells with no net spin were tried only on dangling bonds in a covalent crystal, or where some moments had turned over by themselves. Holes on separate anions were mostly tried only with parallel spins, so their net spin is undecided.", "known_error": "Against 60 measured levels of pairs, most of them in Si and none a deep one in an oxide, this method's HSE06 missed by 0.09 eV on average and by at most 0.42, so close levels or spins may be in the wrong order, and 14 of the 60 came out metastable or at or beyond a band's edge. Against 18 measured binding energies HSE06 missed by 0.21 eV on average and by at most 0.74, nearly always binding too strongly. Other functionals' values weren't checked against measurements. Levels in wide-gap oxides and nitrides are probably less sure, since they move with the share of exact exchange. The large cell moved about 95% of r²SCAN's levels and bindings by 0.09 eV or less, though it tends to move a layered host's further. Searching 61 defects again, with three times the random moves, found a lower state in HSE06 for 5 of them, by 0.2 to 0.5 eV, and at 7 of 183 stable charges.", "definitions": "The two parts are nearest neighbours of their kinds of site, and an interstitial lies beside its partner or on an atom beside it. A binding energy is the separate parts' energy less the pair's, so it's positive where they attract. At a fixed charge the parts share it in the cheapest way that their counted states allow, which may leave a hole (h⁺) or an electron (e⁻) to the crystal. At a given Fermi level each has its own stable charge, and electrons come and go at that level. A neutral defect is the lowest of its neutral state and its charged ones with their carriers given to the crystal, at the band's edge or self-trapped. Each charge has the lowest sites, shape and spin that were found for it, so a level may join states on unlike sites. Levels are thermodynamic. Stable charges, structures and unlabelled values are HSE06's. A level at or just beyond an edge is of a localised state, and may lie inside the real gap, above all where HSE06's is too narrow. Another functional's values are for the same charges, from its own valence band, and may lie outside its own gap. They're left out where no such state was obtained in it, or its lowest isn't counted. A state isn't counted if a carrier has over 30% of its weight spread on the far half of the atoms, so shallow, hydrogen-like levels are missing, and such a donor or acceptor shows as charged across the gap. Nor is one in which the host breaks down at an extreme charge, by joining its anions with more holes than the parts bring or by further atoms leaving their sites, though most that have a milder charge's shape do count, as do most pairs with v_O at +2. Such states weren't searched in full. A state's energy is its cell's less the perfect cell's, with its electrons exchanged at the valence band's top and no reservoir for its atoms. Its nearest atoms are in Å from its middle. An atom's moment is the spin in its share of the cell, which can be a neighbour's dangling bond's. A small v is a vacancy.", "notes_with_values_in_HSE06_unless_they_name_another_method": [], "band_gap_eV": {"HSE06": 3.14, "r2SCAN": 2.6}, "binding_energies": {"at_fixed_charge": [{"reaction": "N_C(+1) + S_C(+2) → N_C–S_C(+3)", "binding_eV": {"HSE06": -0.9, "r2SCAN": -0.9, "r2SCAN_in_the_large_cell": -0.9}}, {"reaction": "N_C(+1) + S_C(+1) → N_C–S_C(+2)", "binding_eV": {"HSE06": -0.33, "r2SCAN": -0.33, "r2SCAN_in_the_large_cell": -0.34}}, {"reaction": "N_C(+1) + S_C(0) → N_C–S_C(+1)", "binding_eV": {"HSE06": 0.38, "r2SCAN": 0.33, "r2SCAN_in_the_large_cell": 0.32}}, {"reaction": "N_C(+1) + S_C(0) + e⁻ → N_C–S_C(0)", "binding_eV": {"HSE06": 0.44}}], "by_fermi_level_in_HSE06": [{"fermi_level": "the valence band's top", "reaction": "N_C(+1) + S_C(+2) → N_C–S_C(+3)", "binding_eV": {"HSE06": -0.9}}, {"fermi_level": "mid-gap", "reaction": "N_C(+1) + S_C(+2) → N_C–S_C(+3)", "binding_eV": {"HSE06": -0.9}}, {"fermi_level": "the conduction band's bottom", "reaction": "N_C(+1) + S_C(0) + e⁻ → N_C–S_C(0)", "binding_eV": {"HSE06": 0.44}}], "between_neutral_defects_in_HSE06": {"binding_eV": {"HSE06": 0.44}, "with_their_carriers_in_the_crystal": ["N_C(+1)"]}, "further_apart_in_r2SCAN": {"charge": 3, "about": "Some pairings beyond nearest neighbours, on the nearest pair's kinds of site, each relaxed once at its spin, with no search. A negative energy means that it's bound more strongly.", "pairings": [{"sites_apart_Å": 4.35, "energy_above_the_nearest_pair_eV": {"r2SCAN": -0.3}}, {"sites_apart_Å": 4.35, "energy_above_the_nearest_pair_eV": {"r2SCAN": -0.26}}, {"sites_apart_Å": 4.36, "energy_above_the_nearest_pair_eV": {"r2SCAN": -0.29}}]}}, "stable_charges_in_HSE06": [3, 2, 1, 0], "charge_transition_levels": [{"transition": "(+3/+2)", "above_valence_band_eV": {"HSE06": 2.01, "r2SCAN": 1.51, "r2SCAN_in_the_large_cell": 1.52}, "below_conduction_band_in_HSE06_eV": 1.13}, {"transition": "(+2/+1)", "above_valence_band_eV": {"HSE06": 2.06, "r2SCAN": 1.69, "r2SCAN_in_the_large_cell": 1.68}, "below_conduction_band_in_HSE06_eV": 1.08}, {"transition": "(+1/0)", "above_valence_band_eV": {"HSE06": 3.07, "r2SCAN": 2.56, "r2SCAN_in_the_large_cell": 2.52}, "below_conduction_band_in_HSE06_eV": 0.07}], "levels_at_or_just_beyond_an_edge_in_HSE06": [{"transition": "(0/-1)", "above_valence_band_eV": {"HSE06": 3.16, "r2SCAN": 2.74, "r2SCAN_in_the_large_cell": 2.71}, "below_conduction_band_in_HSE06_eV": -0.02}], "parts_alone": {"N_C": {"stable_charges_in_HSE06": [1], "charge_transition_levels": []}, "S_C": {"stable_charges_in_HSE06": [2, 1, 0], "charge_transition_levels": [{"transition": "(+2/+1)", "above_valence_band_eV": {"HSE06": 2.57, "r2SCAN": 2.08, "r2SCAN_in_the_large_cell": 2.08}, "below_conduction_band_in_HSE06_eV": 0.57}, {"transition": "(+1/0)", "above_valence_band_eV": {"HSE06": 2.77, "r2SCAN": 2.35, "r2SCAN_in_the_large_cell": 2.34}, "below_conduction_band_in_HSE06_eV": 0.37}]}}, "states": [{"method": "HSE06, with r²SCAN's change to the finer mesh in its energy", "charge": 3, "stable_for_fermi_levels_eV": [0.0, 2.01], "net_spin_μB": 0, "structure": "One S lies on a 4-fold site of C, with 4 Si at 2.19 to 2.20 Å. One N lies on a 4-fold site of C, with 4 Si at 1.82 to 1.93 Å. Those two atoms are 3.07 Å apart.", "energy_eV": {"HSE06": -787.414}, "of_which_Kumagai_Oba_correction_eV": 1.698, "nearest_atoms": ["S 0.00 0.89 1.25", "N 0.00 -0.89 -1.25", "Si 0.00 0.91 -0.94", "Si 0.00 -0.90 -3.18", "Si 1.58 -1.78 -0.60", "Si -1.58 -1.79 -0.60", "Si 1.78 -0.11 2.03", "Si -1.78 -0.12 2.03", "Si 0.00 2.95 2.02"], "next_state_found": {"method": "HSE06, with r²SCAN's change to the finer mesh in its energy", "higher_by_eV": {"HSE06": 0.07}, "net_spin_μB": 0, "structure": "One N lies on a 4-fold site of C, with 4 Si at 1.83 to 1.94 Å. One S lies on a 4-fold site of C, with 4 Si at 2.18 to 2.20 Å. Those two atoms are 3.10 Å apart."}}, {"method": "HSE06, with r²SCAN's change to the finer mesh in its energy", "charge": 2, "stable_for_fermi_levels_eV": [2.01, 2.06], "net_spin_μB": 1, "structure": "One N lies on a 4-fold site of C, with 4 Si at 1.85 to 1.92 Å. One S lies on a 4-fold site of C, with 4 Si at 2.17 to 2.33 Å. Those two atoms are 3.05 Å apart. Its largest moments, in μB, are 0.31 on Si.", "energy_eV": {"HSE06": -785.408}, "of_which_Kumagai_Oba_correction_eV": 0.818, "nearest_atoms": ["N -0.79 1.30 -0.03", "S 0.79 -1.30 0.03", "Si 0.80 0.90 0.81", "Si -2.31 0.39 0.63", "Si -0.75 1.29 -1.92", "Si -0.69 3.09 0.67", "Si -0.95 -2.40 0.73", "Si 0.80 -1.38 -2.15", "Si 2.56 -2.39 0.73"], "next_state_found": {"method": "HSE06, with r²SCAN's change to the finer mesh in its energy", "higher_by_eV": {"HSE06": 0.02}, "net_spin_μB": 1, "structure": "One S lies on a 4-fold site of C, with 4 Si at 2.17 to 2.32 Å. One N lies on a 4-fold site of C, with 4 Si at 1.85 to 1.94 Å. Those two atoms are 3.04 Å apart. Its largest moments, in μB, are 0.29 on Si."}}, {"method": "HSE06, with r²SCAN's change to the finer mesh in its energy", "charge": 1, "stable_for_fermi_levels_eV": [2.06, 3.07], "net_spin_μB": 0, "structure": "One S lies on a 4-fold site of C, with 4 Si at 2.16 to 2.49 Å. One N lies on a 4-fold site of C, with 4 Si at 1.81 to 2.06 Å. Those two atoms are 2.98 Å apart. Of the host's other atoms, these have drawn together: Si–Si from 3.08 to 2.39 Å and Si–Si from 3.08 to 2.57 Å.", "energy_eV": {"HSE06": -783.348}, "of_which_Kumagai_Oba_correction_eV": 0.243, "nearest_atoms": ["S 0.00 -0.76 -1.28", "N 0.00 0.76 1.28", "Si 1.55 0.00 1.84", "Si -1.55 0.00 1.84", "Si 0.00 1.57 -0.40", "Si 0.00 2.79 1.64", "Si 1.74 -1.86 -0.62", "Si -1.74 -1.86 -0.63", "Si 0.00 -0.85 -3.46"], "next_state_found": {"method": "HSE06, with r²SCAN's change to the finer mesh in its energy", "higher_by_eV": {"HSE06": 0.06}, "net_spin_μB": 0, "structure": "One N lies on a 4-fold site of C, with 4 Si at 1.80 to 2.08 Å. One S lies on a 4-fold site of C, with 4 Si at 2.16 to 2.52 Å. Those two atoms are 2.97 Å apart. Of the host's other atoms, these have drawn together: Si–Si from 3.08 to 2.57 Å and Si–Si from 3.08 to 2.34 Å."}}, {"method": "HSE06, with r²SCAN's change to the finer mesh in its energy", "charge": 0, "stable_for_fermi_levels_eV": [3.07, 3.14], "net_spin_μB": 1, "structure": "One N lies on a 4-fold site of C, with 4 Si at 1.82 to 2.03 Å. One S lies on a 4-fold site of C, with 4 Si at 2.15 to 2.46 Å. Those two atoms are 3.03 Å apart. Of the host's other atoms, these have drawn together: Si–Si from 3.08 to 2.41 Å. Its largest moments, in μB, are 0.22 on Si.", "energy_eV": {"HSE06": -780.274}, "of_which_Kumagai_Oba_correction_eV": 0, "nearest_atoms": ["N 0.66 -0.38 1.31", "S -0.66 0.38 -1.31", "Si 0.76 1.34 1.86", "Si -0.79 -1.33 1.86", "Si 1.32 -0.76 -0.41", "Si 2.39 -1.38 1.66", "Si -0.75 2.42 -0.62", "Si -2.47 -0.56 -0.62", "Si -0.75 0.43 -3.63"], "next_state_found": {"method": "HSE06", "higher_by_eV": {"HSE06": 0.61}, "net_spin_μB": 1, "structure": "One N lies on a 4-fold site of C, with 4 Si at 1.85 to 1.93 Å. One S lies on a 4-fold site of C, with 4 Si at 2.14 to 2.50 Å. Those two atoms are 3.07 Å apart. Of the host's other atoms, these have drawn together: Si–Si from 3.08 to 2.52 Å, Si–Si from 3.08 to 2.53 Å and Si–Si from 3.08 to 2.50 Å. No atom near it has a moment of 0.1 μB."}}, {"method": "HSE06, with r²SCAN's change to the finer mesh in its energy", "charge": -1, "stable_for_fermi_levels_eV": null, "net_spin_μB": 0, "structure": "One N lies on a 4-fold site of C, with 4 Si at 1.83 to 1.97 Å. One S lies on a 4-fold site of C, with 4 Si at 2.14 to 2.47 Å. Those two atoms are 3.01 Å apart. Of the host's other atoms, these have drawn together: Si–Si from 3.08 to 2.55 Å, Si–Si from 3.08 to 2.53 Å, Si–Si from 3.08 to 2.54 Å and Si–Si from 3.08 to 2.42 Å.", "energy_eV": {"HSE06": -777.115}, "of_which_Kumagai_Oba_correction_eV": 0.041}, {"method": "HSE06, with r²SCAN's change to the finer mesh in its energy", "charge": -2, "stable_for_fermi_levels_eV": null, "net_spin_μB": 1, "structure": "One N lies on a 4-fold site of C, with 4 Si at 1.87 to 1.90 Å. One S lies on a 4-fold site of C, with 4 Si at 2.12 to 2.54 Å. Those two atoms are 3.08 Å apart. Of the host's other atoms, these have drawn together: Si–Si from 3.08 to 2.58 Å, Si–Si from 3.08 to 2.57 Å, Si–Si from 3.08 to 2.54 Å, Si–Si from 3.08 to 2.55 Å and Si–Si from 3.08 to 2.55 Å, and 1 more pairs. Its largest moments, in μB, are 0.20 on Si and 0.10 on Si.", "energy_eV": {"HSE06": -772.994}, "of_which_Kumagai_Oba_correction_eV": 0.249}], "search": {"charges_tried": [-3, -2, -1, 0, 1, 2, 3, 4, 5], "r2SCAN_relaxations_in_the_small_cell": 504, "r2SCAN_relaxations_in_the_main_cell": 46, "HSE06_relaxations": 21}, "host_crystal": {"lattice": "relaxed in r²SCAN", "primitive_cell_Å": ["3.0775 0.0000 0.0000", "-1.5388 2.6652 0.0000", "0.0000 0.0000 10.0765"], "atoms_Å": ["Si 0.0000 0.0000 10.0762", "Si 0.0000 0.0000 5.0380", "Si 0.0000 1.7768 2.5194", "Si 1.5388 0.8884 7.5577", "C 0.0000 0.0000 1.8885", "C 0.0000 0.0000 6.9268", "C 0.0000 1.7768 4.4143", "C 1.5388 0.8884 9.4526"], "static_permittivity_in_r2SCAN_xx_yy_zz": [9.7, 9.7, 10.4], "supercells": {"small": {"atoms": 96, "nearest_image_Å": 10.7}, "main": {"atoms": 160, "nearest_image_Å": 12.3, "matrix": [[0, 4, 0], [2, -1, -1], [-5, -2, 0]], "k_point": [0.188, 0.145, 0.25]}, "large": {"atoms": 320, "nearest_image_Å": 15.9}}}, "run_times": ["search of many r²SCAN relaxations, four at a time, in the small cell, 13 runs (96 atoms): 532 to 1,183 s each on 16 vCPUs (AMD EPYC, Intel Xeon).", "r²SCAN relaxation, in the main cell, 50 runs: 25 to 147 s each on 8 vCPUs (AMD EPYC, Intel Xeon).", "HSE06 band edges, in the primitive cell (8 atoms): 8 s on 32 vCPUs (AMD EPYC).", "r²SCAN band edges, in the primitive cell, 2 runs (8 atoms): 6 to 10 s each on 32 vCPUs (AMD EPYC).", "HSE06 relaxation, in the main cell, 22 runs: 5 to 12 s each on one H100.", "r²SCAN single point, in the main cell on 2×2×2 k-points, 36 runs: 30 to 88 s each on 16 vCPUs (AMD EPYC, Intel Xeon).", "r²SCAN single point, in the main cell, 15 runs: 21 to 43 s each on 8 vCPUs (AMD EPYC, Intel Xeon).", "r²SCAN relaxation, in the large cell: 31 s on 32 vCPUs (AMD EPYC).", "r²SCAN relaxation, in the large cell, 5 runs: 5 to 7 s each on one H100."]}